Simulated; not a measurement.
{"film": "amorphous Ga–Sn–Zn oxide (Ga:Sn:Zn = 1:2:4)", "defect": "one added H", "method": "Plane-wave PAW DFT in our DFT code, at the one k-point (¼, ¼, ¼) and at the film's own fixed lattice. r²SCAN found the structures, with the middle of a smooth cutoff at 330 eV in the searches and then at 540 eV. HSE06, DD-PBE0 and HISS are single points at those structures, at 510 eV. DD-PBE0 has 1/ε∞ = 0.275 of exact exchange, by the film's calculated ε∞, and HISS is a double range-separated hybrid. An even number of electrons was relaxed without spin, and then tested for a lower magnetic state in r²SCAN, but in the hybrids only at saddles with a narrow gap. \"HSE06, relaxed\" is no single point, but has each structure converged again in HSE06. At each charge DFT relaxed starting structures about the site, and for a full shell that stayed there a learned potential proposed more. The lowest form at the site was taken, which needn't be the lowest in the cell. Where hops were searched, it then settled, step by step, into any lower minimum that it reaches with its electrons kept, either over less than 0.2 eV or, if that minimum is no hop away, by a way no higher than its lowest hop. Values are for the settled form unless they say otherwise. H was searched throughout one sphere, of radius 3.5 Å about an O, so its forms lie at different places. At +1 it's a hydroxyl. At −1 it was searched as H⁻ on metal, and separately as a hydroxyl beside two electrons that metals trap within 4.2 Å of the H, and a level takes the lower of those in each method unless it says otherwise. That second search mostly began by drawing two metals together as the O between them made way, or by making room for a lone pair on any Sn, Sb or Ge. It had no learned potential, hops or settling, so how fast its form arises is unknown, and charge 0 wasn't started from it. A formation energy has the Fermi level at the conduction edge, counts O from ½O₂ and H from ½H₂ at rest, and has Kumagai and Oba's correction for a charge's images. A level (q/q′) is the Fermi level at which those charges tie. Levels are counted from the same method's conduction edge in the perfect cell, with its atoms at rest, so a negative one is in the gap and a positive one in the band. A hop moves an O or H by over 1.5 Å to another site, or changes what an H is bonded to. It keeps any trapped electrons at every minimum and saddle on its way, and in r²SCAN has a barrier back of at least 0.15 eV. Its barrier is r²SCAN's highest saddle over the start, with no zero-point energy or correction for images. Where it has several, those within 0.1 eV of that one were tested too, and some lower ones, as where its prefactor is large. Its rate adds the waiting time over any of them that lengthens the wait by a quarter or more in some method. An untested one may still be the slowest. A rate is along that one way, and counts no time in any minimum but the start. A hop's end may fall further. A single hop may be undone, so these aren't the activation energies of diffusion. Rates are from harmonic transition-state theory with quantum modes and no thermal expansion, times Skodje and Truhlar's tunnelling factor for a parabolic barrier. A prefactor is one saddle's rate divided by exp(−barrier/kT), so it includes the zero-point energy, which the barrier leaves out. Every method's rate has r²SCAN's prefactor, in which any other mode within 15 cm⁻¹ of zero counts as 15. A site that has no such form, as one that traps nothing, has no value. A hop is a site's lowest of its sort in r²SCAN, even where the defect would sooner ionise. A site has no value where none of that sort was converged, and may have none where its search suggests a lower one, so those that have one needn't be typical. Nor has it one in a method in which the hop is shallow, with a filled level at its start or a counted saddle over the conduction edge or within 0.3 eV of it. Two sites of a cell that give the same values, as where they lead to one form, count once. Each quantity is over the sites that have it in all the methods shown, and a method that lacks over a fifth of its sites isn't shown. Sites are grouped by the metals about the vacant site, the hydroxyl's O or the hydride, and for a level about the O that was taken out.", "film's_making": "The film is modelled by 6 cubic and periodic cells of 165 atoms, with no surface and no hydrogen of their own. They're fully oxidised (Ga at +3, Sn at +4, Zn at +2), so no cation dopes them, and they have no carriers. A learned potential cooled each from a melt, at 30 K/ps from 1,900 to 700 K, at no pressure. Its cations began mixed at random, and cells so small can't show whether they would separate. r²SCAN relaxed the cells to zero pressure, though a cube keeps a shear stress, mostly of 1 to 2 GPa, and aged them: it put a vacancy (neutral, and +2) or a proton at each O, or a hydride beside each metal atom, relaxed, undid that and relaxed again, and kept forms that were over 0.04 eV lower with no O–O or metal–metal bond. A wider search can still find lower ones. A sputtered or ALD film isn't made so, and its structure may differ.", "known_errors": {"levels": "A random sample of defects was repeated, across some tens of amorphous oxides of In or Sn with various other cations. At the same structures, 34 r²SCAN levels differed in VASP by 0.03 eV, and 70 formation energies by 0.05 (root mean squares; 2 and 4% of the gap). From each method's conduction edge, 136 levels lay on average 0.53 eV higher in r²SCAN than in the RPA with G₀W₀'s edge, and 0.38 higher in HSE06 (20 and 14% of G₀W₀'s gap). DD-PBE0's and HISS's differed from the RPA's by 2 and 4% of it (root mean squares), though their gaps are 19 and 23% wider. None of those was a one-electron level, or that of a hydroxyl's own search. At 16 sites in ten oxides with other cations than In, Ga and Zn, about 50% more starts were added to r²SCAN's search for a hydroxyl at −1. Fourteen kept their energy within 0.05 eV. One came out 0.09 eV higher, and one 0.74 lower, which lowers its level by about a third of r²SCAN's gap. The following tests are of the same methods in amorphous In–Ga–Zn oxides. At 34 sites r²SCAN's search was repeated with twice the effort and another seed. Of their 60 forms, 49 kept their energy within 0.05 eV. Seven came out lower, by up to 0.4 eV (about 30% of r²SCAN's gap), and four higher, by up to 0.75. Forms in five compositions were relaxed again in cells eight times as large, in r²SCAN at the lower cutoff and with no new search. Some bare vacancies then gave their electrons to the band, and fell by 0.4 to 1.5 eV (30% of r²SCAN's gap or more), so the small cell can hold forms that a film wouldn't. They were all three neutral ones whose filled level lay within 0.3 eV of the conduction edge, three of 13 from there to 0.7, and seven of nine at +1 within 0.6, but none of 13 deeper forms. With electrons kept at the defect, 39 levels moved by 0.05 eV (root mean square; 4% of that gap), and 81 formation energies by 0.06, but 20 others, in which more than five atoms move over 0.5 Å, by 0.18 (15%). Those tests were made before the hydroxyl was searched at −1. With about twice the starts its energy stayed within 0.05 eV at 17 of 24 sites, fell at six, by up to 0.3 eV (about 25% of r²SCAN's gap), and rose at one, by 0.4. A site then also starts from the whole cell's other minima, which lowered about one in eight, by a median of 0.3 eV and up to 1.2. Others may be missed by as much. In cells eight times as large, 20 forms with two electrons trapped beside one H were relaxed again too. Five of the nine whose filled level lay over r²SCAN's conduction edge or within 0.3 eV of it gave them to the band, but none of 11 deeper ones. With their electrons kept, their levels moved by 0.05 eV (root mean square; 3% of r²SCAN's gap). With the hydroxyl, 13 r²SCAN levels differed in VASP by 0.02 eV (2% of the gap), and 11 lay on average 0.57 eV over the RPA's, HSE06's 0.36 over, DD-PBE0's 0.04 under and HISS's 0.06 over (19, 12, 1 and 2% of G₀W₀'s gap). The correction for images puts its whole charge at the H, which by a model of two point charges lowers its level by about 0.02 eV.", "hops": "A random sample of defects was repeated, across some tens of amorphous oxides of In or Sn with various other cations. At the same structures, 55 r²SCAN barriers differed in VASP by 0.04 eV (root mean square; 5% of their mean). Against the RPA at the same structures, 227 barriers differed by 14% of their mean in r²SCAN, 8% in HSE06, 7% in DD-PBE0 and 18% in HISS (root mean squares). On average r²SCAN's were 7% lower, and HISS's 7% higher. The following tests are of the same methods in amorphous In–Ga–Zn oxides, and not in this film. At 34 sites r²SCAN's search was repeated with twice the effort and another seed. Of their 50 lowest barriers, 37 stayed within 0.05 eV. The rest moved by a median of 24%, and three several-fold, mostly as the defect began in another form. At the full cutoff and with opposite finite differences, 12 hops' r²SCAN prefactors moved by 0.08 of a decade (root mean square; 20%), but the harmonic approximation itself wasn't tested. Converged again in cells eight times as large, in r²SCAN at the lower cutoff, 61 barriers moved by 0.10 eV (root mean square; 12% of their mean), and most where the defect rearranges the film widely. Nine more had saddles whose filled level lay over r²SCAN's conduction edge or within 0.3 eV of it, and at least four of those ionised. Even with their electrons kept at the defect, the nine fell by 25% on average (17% in HSE06 at those structures), and two by over 75%. "}, "lab_check": {"levels": "Nothing that this method gives for defects in this film has been checked against measurements. Against six measured amorphous oxides with Sn or Mg, HSE06's gaps were on average 31% too narrow, and HISS's and DD-PBE0's 12 and 15% off (root mean squares). What follows is of the same method in oxides of In, Ga and Zn alone. We found no measured thermodynamic level or formation energy of this defect in an amorphous film, so those and their trends with composition are unchecked. r²SCAN and HSE06 make H a shallow donor in crystalline ZnO, In₂O₃ and β-Ga₂O₃, as H or muonium is observed to be, while DD-PBE0 and HISS put its (+1/−1) level 0.3 eV under β-Ga₂O₃'s conduction edge. In dense amorphous InGaZnO₄ each method makes the lowest H⁺ stabler than the lowest H⁻ up to the conduction edge, in all eight cells, and in HSE06 no neutral atom was stable at any of 58 sites, as measured carriers and muons imply. A hydroxyl beside two trapped electrons, which was searched after that check, is stabler than the cell's lowest H⁺ at the edge in one of them in DD-PBE0 and HISS, and in none in r²SCAN or HSE06. With no bar set, H⁻'s filled level there (at the 50 or so sites where it stood out from the valence band) was on average 27% shallower in HSE06 than a measured state that grows with H but may be OH's, and 3 to 6% deeper in HISS and DD-PBE0. Five of hydrogen's harmonic wavenumbers in crystalline ZnO and In₂O₃ were 5.3% from measured ones in r²SCAN (root mean square, with the stretches' anharmonicity taken out), which just misses our bar of 5%. HSE06's gap of amorphous InGaZnO₄ is 21% under measured ones, and DD-PBE0's and HISS's are 8 to 9% over.", "hops": "Nothing that this method gives for defects in this film has been checked against measurements. Against six measured amorphous oxides with Sn or Mg, HSE06's gaps were on average 31% too narrow, and HISS's and DD-PBE0's 12 and 15% off (root mean squares). What follows is of the same method in oxides of In, Ga and Zn alone. We found no measurement of single hops in a film, or of H⁻'s, so only H⁺'s long-range diffusion was tested. For H⁺ in crystalline In₂O₃, HSE06's diffusivity at 450 °C was 6 times the measured one, within our bar of 30 times, but its activation energy was 44% (0.21 eV) too high, which misses our bar of 25%. In amorphous InGaZnO₄, HSE06's diffusivity (a geometric mean of eight cells) was off from four measured ones by a factor of 12 (from the logarithms' root mean square), within the bar of 30, being about 12 times too low at 100 °C and 19 times too high at 400. Its activation energy was 54% (0.44 eV) over the slope through those four, which misses the bar of 25%, and the other methods' were 46 to 68% over. The search was widened after the first comparison, in which HSE06 had a factor of 14 and 61%. The four are from one study, by way of a later paper's figure, of films rich in H whose ratio we took to be 1:1:1, and don't lie on one line: deuterium's slope up to 200 °C is 0.89 eV, and H's from 300 °C is 1.29. In crystalline ZnO, where we set no bar as measured slopes disagree, HSE06's diffusivity at 300 °C was about 85 times two measured ones, which traps may lower. Models of films' anneals and transistors' drift that were built on like calculations have missed their tests against measurements."}, "density_g/cm³": 5.86, "sites": "12 in 6 cells, each chosen at random, apart from its cell's others", "mean_gap_eV": {"r²SCAN": 1.3, "HSE06": 2.44, "DD-PBE0": 3.38, "HISS": 3.35, "HSE06, relaxed": 2.51}, "sites_that_trap_no_further_electrons_in_r²SCAN,_which_alone_searched_them": 0, "other_sites_by_their_stable_charge_at_the_conduction_edge,_before_any_hop": {"r²SCAN": {"+1": 12}, "HSE06": {"+1": 11, "−1": 1}, "DD-PBE0": {"−1": 7, "+1": 5}, "HISS": {"+1": 8, "−1": 4}, "HSE06, relaxed": {"+1": 10, "−1": 1}}, "the level (+1/−1) from the conduction edge, in eV": {"sites": 11, "mean": {"r²SCAN": 0.54, "HSE06": 0.32, "DD-PBE0": -0.07, "HISS": -0.01, "HSE06, relaxed": 0.27}, "standard_deviation": {"r²SCAN": 0.17, "HSE06": 0.18, "DD-PBE0": 0.18, "HISS": 0.19, "HSE06, relaxed": 0.18}, "least": {"r²SCAN": 0.13, "HSE06": -0.1, "DD-PBE0": -0.5, "HISS": -0.45, "HSE06, relaxed": -0.15}, "most": {"r²SCAN": 0.75, "HSE06": 0.5, "DD-PBE0": 0.1, "HISS": 0.19, "HSE06, relaxed": 0.45}}, "the level (+1/−1) from the conduction edge once each charge has made the most downhill of its lowest few hops, if any, in eV": {"sites": 11, "mean": {"r²SCAN": 0.54, "HSE06": 0.32, "DD-PBE0": -0.07, "HISS": -0.01, "HSE06, relaxed": 0.27}, "standard_deviation": {"r²SCAN": 0.17, "HSE06": 0.18, "DD-PBE0": 0.18, "HISS": 0.19, "HSE06, relaxed": 0.18}, "least": {"r²SCAN": 0.13, "HSE06": -0.1, "DD-PBE0": -0.5, "HISS": -0.45, "HSE06, relaxed": -0.15}, "most": {"r²SCAN": 0.75, "HSE06": 0.5, "DD-PBE0": 0.1, "HISS": 0.19, "HSE06, relaxed": 0.45}}, "the formation energy at charge +1, in eV": {"sites": 12, "mean": {"r²SCAN": -0.94, "HSE06": -0.78, "DD-PBE0": -0.39, "HISS": -0.49, "HSE06, relaxed": -0.72}, "standard_deviation": {"r²SCAN": 0.21, "HSE06": 0.21, "DD-PBE0": 0.21, "HISS": 0.23, "HSE06, relaxed": 0.21}, "least": {"r²SCAN": -1.29, "HSE06": -1.11, "DD-PBE0": -0.73, "HISS": -0.78, "HSE06, relaxed": -1.07}, "most": {"r²SCAN": -0.67, "HSE06": -0.49, "DD-PBE0": -0.1, "HISS": -0.19, "HSE06, relaxed": -0.43}}, "the formation energy at charge −1, in eV": {"sites": 11, "mean": {"r²SCAN": 0.14, "HSE06": -0.14, "DD-PBE0": -0.54, "HISS": -0.48, "HSE06, relaxed": -0.17}, "standard_deviation": {"r²SCAN": 0.28, "HSE06": 0.29, "DD-PBE0": 0.29, "HISS": 0.34, "HSE06, relaxed": 0.28}, "least": {"r²SCAN": -0.4, "HSE06": -0.68, "DD-PBE0": -1.11, "HISS": -1.12, "HSE06, relaxed": -0.72}, "most": {"r²SCAN": 0.49, "HSE06": 0.27, "DD-PBE0": -0.13, "HISS": 0.07, "HSE06, relaxed": 0.23}}, "the trapped electrons' Kohn–Sham level, where it's the highest filled one, at charge −1, from the conduction edge, in eV": {"sites": 9, "mean": {"r²SCAN": -0.57, "HSE06": -1.27, "DD-PBE0": -2.12, "HISS": -1.85, "HSE06, relaxed": -1.32}, "standard_deviation": {"r²SCAN": 0.21, "HSE06": 0.26, "DD-PBE0": 0.27, "HISS": 0.31, "HSE06, relaxed": 0.23}, "least": {"r²SCAN": -0.85, "HSE06": -1.57, "DD-PBE0": -2.44, "HISS": -2.23, "HSE06, relaxed": -1.62}, "most": {"r²SCAN": -0.31, "HSE06": -0.94, "DD-PBE0": -1.78, "HISS": -1.41, "HSE06, relaxed": -1.02}, "note": "It leaves out any site whose level is buried in the valence band in one of these methods, and so may be too shallow."}, "the level (+1/−1) from the conduction edge with H⁻ alone at −1, in eV": {"sites": 12, "mean": {"r²SCAN": 1.06, "HSE06": 0.89, "DD-PBE0": 0.49, "HISS": 0.52, "HSE06, relaxed": 0.85}, "standard_deviation": {"r²SCAN": 0.17, "HSE06": 0.18, "DD-PBE0": 0.18, "HISS": 0.18, "HSE06, relaxed": 0.18}, "least": {"r²SCAN": 0.75, "HSE06": 0.56, "DD-PBE0": 0.16, "HISS": 0.22, "HSE06, relaxed": 0.51}, "most": {"r²SCAN": 1.39, "HSE06": 1.21, "DD-PBE0": 0.8, "HISS": 0.79, "HSE06, relaxed": 1.17}}, "the formation energy at charge −1 with H⁻ alone, in eV": {"sites": 12, "mean": {"r²SCAN": 1.19, "HSE06": 1.01, "DD-PBE0": 0.59, "HISS": 0.55, "HSE06, relaxed": 0.97}, "standard_deviation": {"r²SCAN": 0.3, "HSE06": 0.32, "DD-PBE0": 0.32, "HISS": 0.38, "HSE06, relaxed": 0.31}, "least": {"r²SCAN": 0.64, "HSE06": 0.4, "DD-PBE0": -0.05, "HISS": -0.23, "HSE06, relaxed": 0.39}, "most": {"r²SCAN": 1.64, "HSE06": 1.5, "DD-PBE0": 1.1, "HISS": 1.18, "HSE06, relaxed": 1.46}, "HSE06's_mean_by_the_metals": {"GaZn": "0.93 at 3 sites", "SnZn": "0.83 at 4 sites"}}, "the energy at charge −1 of the hydroxyl beside trapped electrons, over H⁻'s, in eV": {"sites": 11, "mean": {"r²SCAN": -1.1, "HSE06": -1.2, "DD-PBE0": -1.18, "HISS": -1.1, "HSE06, relaxed": -1.2}, "standard_deviation": {"r²SCAN": 0.35, "HSE06": 0.33, "DD-PBE0": 0.33, "HISS": 0.36, "HSE06, relaxed": 0.33}, "least": {"r²SCAN": -1.6, "HSE06": -1.68, "DD-PBE0": -1.66, "HISS": -1.71, "HSE06, relaxed": -1.68}, "most": {"r²SCAN": -0.61, "HSE06": -0.68, "DD-PBE0": -0.66, "HISS": -0.55, "HSE06, relaxed": -0.68}}, "the highest filled Kohn–Sham level with over 8% on H, where that is near or over the valence edge, at charge −1, from the conduction edge, in eV": {"sites": 8, "mean": {"HSE06": -2.03, "DD-PBE0": -2.96, "HISS": -2.85, "HSE06, relaxed": -2.09}, "standard_deviation": {"HSE06": 0.33, "DD-PBE0": 0.34, "HISS": 0.38, "HSE06, relaxed": 0.31}, "least": {"HSE06": -2.6, "DD-PBE0": -3.54, "HISS": -3.48, "HSE06, relaxed": -2.66}, "most": {"HSE06": -1.49, "DD-PBE0": -2.39, "HISS": -2.2, "HSE06, relaxed": -1.6}, "note": "It leaves out any site whose level is buried in the valence band in one of these methods, and so may be too shallow."}, "the barrier of the lowest hop found at charge +1 (the proton moves to another O), in eV": {"sites": 12, "mean": {"r²SCAN": 0.71, "HSE06": 0.74, "DD-PBE0": 0.75, "HISS": 0.81, "HSE06, relaxed": 0.74}, "standard_deviation": {"r²SCAN": 0.29, "HSE06": 0.29, "DD-PBE0": 0.29, "HISS": 0.28, "HSE06, relaxed": 0.29}, "least": {"r²SCAN": 0.34, "HSE06": 0.42, "DD-PBE0": 0.46, "HISS": 0.56, "HSE06, relaxed": 0.42}, "most": {"r²SCAN": 1.33, "HSE06": 1.4, "DD-PBE0": 1.42, "HISS": 1.5, "HSE06, relaxed": 1.4}}, "log10 of the rate per second of the lowest hop found at charge +1 (the proton moves to another O), at 100 °C": {"sites": 12, "mean": {"r²SCAN": 4.6, "HSE06": 4.2, "DD-PBE0": 4.1, "HISS": 3.2, "HSE06, relaxed": 4.2}, "standard_deviation": {"r²SCAN": 4.0, "HSE06": 4.1, "DD-PBE0": 4.0, "HISS": 3.9, "HSE06, relaxed": 4.1}}, "log10 of the rate per second of the lowest hop found at charge +1 (the proton moves to another O), at 250 °C": {"sites": 12, "mean": {"r²SCAN": 7.0, "HSE06": 6.8, "DD-PBE0": 6.6, "HISS": 6.0, "HSE06, relaxed": 6.8}, "standard_deviation": {"r²SCAN": 2.8, "HSE06": 2.9, "DD-PBE0": 2.9, "HISS": 2.8, "HSE06, relaxed": 2.9}}, "log10 of the rate per second of the lowest hop found at charge +1 (the proton moves to another O), at 400 °C": {"sites": 12, "mean": {"r²SCAN": 8.4, "HSE06": 8.2, "DD-PBE0": 8.1, "HISS": 7.6, "HSE06, relaxed": 8.2}, "standard_deviation": {"r²SCAN": 2.2, "HSE06": 2.3, "DD-PBE0": 2.3, "HISS": 2.2, "HSE06, relaxed": 2.3}}, "the barrier of the lowest hop found at charge −1 (from H on metal to a hydroxyl), in eV": {"sites": 8, "mean": {"HSE06": 0.9, "DD-PBE0": 0.95, "HISS": 1.15, "HSE06, relaxed": 0.9}, "standard_deviation": {"HSE06": 0.47, "DD-PBE0": 0.49, "HISS": 0.56, "HSE06, relaxed": 0.47}, "least": {"HSE06": 0.38, "DD-PBE0": 0.42, "HISS": 0.54, "HSE06, relaxed": 0.39}, "most": {"HSE06": 1.75, "DD-PBE0": 1.82, "HISS": 2.12, "HSE06, relaxed": 1.75}, "note": "In r²SCAN the hop is shallow at 4 of them, where a larger cell would probably lower its barrier."}, "log10 of the rate per second of the lowest hop found at charge −1 (from H on metal to a hydroxyl), at 100 °C": {"sites": 8, "mean": {"HSE06": 2.6, "DD-PBE0": 2.1, "HISS": -0.6, "HSE06, relaxed": 2.7}, "standard_deviation": {"HSE06": 5.7, "DD-PBE0": 5.9, "HISS": 6.8, "HSE06, relaxed": 5.6}}, "log10 of the rate per second of the lowest hop found at charge −1 (from H on metal to a hydroxyl), at 250 °C": {"sites": 8, "mean": {"HSE06": 5.7, "DD-PBE0": 5.3, "HISS": 3.4, "HSE06, relaxed": 5.7}, "standard_deviation": {"HSE06": 4.0, "DD-PBE0": 4.1, "HISS": 4.7, "HSE06, relaxed": 3.9}}, "log10 of the rate per second of the lowest hop found at charge −1 (from H on metal to a hydroxyl), at 400 °C": {"sites": 8, "mean": {"HSE06": 7.5, "DD-PBE0": 7.2, "HISS": 5.7, "HSE06, relaxed": 7.5}, "standard_deviation": {"HSE06": 3.0, "DD-PBE0": 3.1, "HISS": 3.6, "HSE06, relaxed": 3.0}}, "the barrier of the lowest hop found at charge −1 (H moves among the metals), in eV": {"sites": 12, "mean": {"r²SCAN": 0.77, "HSE06": 0.84, "DD-PBE0": 0.86, "HISS": 0.99, "HSE06, relaxed": 0.83}, "standard_deviation": {"r²SCAN": 0.37, "HSE06": 0.4, "DD-PBE0": 0.41, "HISS": 0.48, "HSE06, relaxed": 0.39}, "least": {"r²SCAN": 0.46, "HSE06": 0.52, "DD-PBE0": 0.54, "HISS": 0.55, "HSE06, relaxed": 0.52}, "most": {"r²SCAN": 1.45, "HSE06": 1.59, "DD-PBE0": 1.63, "HISS": 1.87, "HSE06, relaxed": 1.58}, "HSE06's_mean_by_the_metals": {"GaZn": "1.08 at 3 sites", "SnZn": "0.81 at 4 sites"}}, "log10 of the rate per second of the lowest hop found at charge −1 (H moves among the metals), at 100 °C": {"sites": 12, "mean": {"r²SCAN": 3.5, "HSE06": 2.6, "DD-PBE0": 2.3, "HISS": 0.5, "HSE06, relaxed": 2.7}, "standard_deviation": {"r²SCAN": 4.7, "HSE06": 5.0, "DD-PBE0": 5.2, "HISS": 6.2, "HSE06, relaxed": 5.0}}, "log10 of the rate per second of the lowest hop found at charge −1 (H moves among the metals), at 250 °C": {"sites": 12, "mean": {"r²SCAN": 6.3, "HSE06": 5.8, "DD-PBE0": 5.5, "HISS": 4.3, "HSE06, relaxed": 5.8}, "standard_deviation": {"r²SCAN": 3.3, "HSE06": 3.5, "DD-PBE0": 3.6, "HISS": 4.3, "HSE06, relaxed": 3.5}}, "log10 of the rate per second of the lowest hop found at charge −1 (H moves among the metals), at 400 °C": {"sites": 12, "mean": {"r²SCAN": 7.9, "HSE06": 7.5, "DD-PBE0": 7.3, "HISS": 6.3, "HSE06, relaxed": 7.5}, "standard_deviation": {"r²SCAN": 2.5, "HSE06": 2.7, "DD-PBE0": 2.8, "HISS": 3.3, "HSE06, relaxed": 2.7}}}